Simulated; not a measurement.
{"formula": "LiBF4", "space_group": "P3_121", "property": "infrared spectrum", "method": {"name": "r²SCAN, from the harmonic vibrations at Γ and the Born charges", "program": "dft", "known_error": "In our tests of r²SCAN on 200 measured infrared and Raman lines of 41 crystals, half of the frequencies were within 1.6% and nine in ten within 7%, soft ones worst, but no intensity was compared with a measurement."}, "notes": ["By symmetry, the optical modes are 8A1, seen in Raman spectra alone; 9A2, seen in infrared spectra alone; and 17E, seen in both Raman and infrared spectra.", "Only a few kinds of bond are examined in naming a mode's motion, so it may also stretch others.", "The lines are at their harmonic, transverse frequencies. Stability away from Γ wasn't calculated. Intensities are areas, averaged over directions and for a mole of the formula as it's written. A relative one has the largest as 100, and is null where symmetry forbids the line. Brackets give the direction of the field that is absorbed. Only the main shares of the kinetic energy are given.", "The remaining notes are on the crystal's structure and ground state.", "The gap of a halide in r²SCAN is typically 25 to 35% too narrow, by our tests."], "structure": {"cell": {"a": 4.815, "c": 10.917}, "sites": [["Li", "3a", 0.4557, 0, "1/3"], ["B", "3b", 0.45, 0, "5/6"], ["F", "6c", 0.0889, 0.6628, 0.2657], ["F", "6c", 0.1529, 0.7418, 0.7983]], "relaxed_in": "r²SCAN", "starting_structure": "a measured one from the Crystallography Open Database"}, "values": {"infrared_active_lines": 26, "strongest_line_cm-1": 1046, "its_intensity_km_per_mol": 1142, "total_intensity_km_per_mol": 2388, "highest_polar_longitudinal_frequency_cm-1": 1162, "lines": [{"frequency_cm-1": 32, "symmetry": "A2 (∥ c)", "relative_intensity": 0, "raman_active": false, "kinetic_energy": "F 87%", "motion": "shifts BF₄ groups"}, {"frequency_cm-1": 49, "symmetry": "E (⊥ c)", "relative_intensity": 0, "raman_active": true, "kinetic_energy": "F 89%", "motion": "shifts BF₄ groups"}, {"frequency_cm-1": 59, "symmetry": "A1", "relative_intensity": null, "raman_active": true, "kinetic_energy": "F 88%", "motion": "shifts BF₄ groups"}, {"frequency_cm-1": 64, "symmetry": "E (⊥ c)", "relative_intensity": 0, "raman_active": true, "kinetic_energy": "F 90%", "motion": "turns BF₄ groups"}, {"frequency_cm-1": 78, "symmetry": "A2 (∥ c)", "relative_intensity": 0, "raman_active": false, "kinetic_energy": "F 93%", "motion": "turns BF₄ groups"}, {"frequency_cm-1": 84, "symmetry": "E (⊥ c)", "relative_intensity": 0, "raman_active": true, "kinetic_energy": "F 92%"}, {"frequency_cm-1": 96, "symmetry": "E (⊥ c)", "relative_intensity": 0, "raman_active": true, "kinetic_energy": "F 97%", "motion": "turns BF₄ groups"}, {"frequency_cm-1": 120, "symmetry": "A2 (∥ c)", "relative_intensity": 0, "raman_active": false, "kinetic_energy": "F 94%", "motion": "turns BF₄ groups"}, {"frequency_cm-1": 145, "symmetry": "A1", "relative_intensity": null, "raman_active": true, "kinetic_energy": "F 98%", "motion": "turns BF₄ groups"}, {"frequency_cm-1": 174, "symmetry": "E (⊥ c)", "relative_intensity": 0, "raman_active": true, "kinetic_energy": "F 94%", "motion": "turns BF₄ groups"}, {"frequency_cm-1": 304, "symmetry": "A1", "relative_intensity": null, "raman_active": true, "kinetic_energy": "Li 57%, F 42%"}, {"frequency_cm-1": 327, "symmetry": "E (⊥ c)", "relative_intensity": 0, "raman_active": true, "kinetic_energy": "F 55%, Li 45%"}, {"frequency_cm-1": 341, "symmetry": "E (⊥ c)", "relative_intensity": 0, "raman_active": true, "kinetic_energy": "F 97%", "motion": "bends BF₄ groups"}, {"frequency_cm-1": 350, "symmetry": "A1", "relative_intensity": null, "raman_active": true, "kinetic_energy": "F 98%", "motion": "bends BF₄ groups"}, {"frequency_cm-1": 382, "symmetry": "E (⊥ c)", "relative_intensity": 19, "raman_active": true, "kinetic_energy": "Li 66%, F 33%"}, {"frequency_cm-1": 397, "symmetry": "A1", "relative_intensity": null, "raman_active": true, "kinetic_energy": "F 71%, Li 28%", "motion": "bends BF₄ groups"}, {"frequency_cm-1": 404, "symmetry": "A2 (∥ c)", "relative_intensity": 5, "raman_active": false, "kinetic_energy": "Li 75%, F 24%"}, {"frequency_cm-1": 416, "symmetry": "E (⊥ c)", "relative_intensity": 13, "raman_active": true, "kinetic_energy": "F 51%, Li 47%"}, {"frequency_cm-1": 434, "symmetry": "A2 (∥ c)", "relative_intensity": 12, "raman_active": false, "kinetic_energy": "Li 71%, F 27%"}, {"frequency_cm-1": 493, "symmetry": "E (⊥ c)", "relative_intensity": 0, "raman_active": true, "kinetic_energy": "Li 72%, F 27%"}, {"frequency_cm-1": 535, "symmetry": "E (⊥ c)", "relative_intensity": 0, "raman_active": true, "kinetic_energy": "F 79%", "motion": "bends BF₄ groups"}, {"frequency_cm-1": 539, "symmetry": "A2 (∥ c)", "relative_intensity": 1, "raman_active": false, "kinetic_energy": "F 80%", "motion": "bends BF₄ groups"}, {"frequency_cm-1": 547, "symmetry": "E (⊥ c)", "relative_intensity": 3, "raman_active": true, "kinetic_energy": "F 82%", "motion": "bends BF₄ groups"}, {"frequency_cm-1": 550, "symmetry": "A1", "relative_intensity": null, "raman_active": true, "kinetic_energy": "F 82%", "motion": "bends BF₄ groups"}, {"frequency_cm-1": 559, "symmetry": "E (⊥ c)", "relative_intensity": 1, "raman_active": true, "kinetic_energy": "F 77%, Li 17%", "motion": "bends BF₄ groups"}, {"frequency_cm-1": 559, "symmetry": "A2 (∥ c)", "relative_intensity": 0, "raman_active": false, "kinetic_energy": "F 74%, Li 19%", "motion": "bends BF₄ groups"}, {"frequency_cm-1": 788, "symmetry": "A1", "relative_intensity": null, "raman_active": true, "kinetic_energy": "F 100%", "motion": "stretches B–F symmetrically"}, {"frequency_cm-1": 795, "symmetry": "E (⊥ c)", "relative_intensity": 0, "raman_active": true, "kinetic_energy": "F 97%", "motion": "stretches B–F symmetrically"}, {"frequency_cm-1": 1031, "symmetry": "A2 (∥ c)", "relative_intensity": 37, "raman_active": false, "kinetic_energy": "B 80%, F 20%", "motion": "stretches B–F antisymmetrically"}, {"frequency_cm-1": 1036, "symmetry": "A1", "relative_intensity": null, "raman_active": true, "kinetic_energy": "B 79%, F 20%", "motion": "stretches B–F antisymmetrically"}, {"frequency_cm-1": 1046, "symmetry": "E (⊥ c)", "relative_intensity": 100, "raman_active": true, "kinetic_energy": "B 80%, F 20%", "motion": "stretches B–F antisymmetrically"}, {"frequency_cm-1": 1047, "symmetry": "A2 (∥ c)", "relative_intensity": 15, "raman_active": false, "kinetic_energy": "B 80%, F 19%", "motion": "stretches B–F antisymmetrically"}, {"frequency_cm-1": 1047, "symmetry": "E (⊥ c)", "relative_intensity": 0, "raman_active": true, "kinetic_energy": "B 80%, F 20%", "motion": "stretches B–F antisymmetrically"}, {"frequency_cm-1": 1144, "symmetry": "E (⊥ c)", "relative_intensity": 0, "raman_active": true, "kinetic_energy": "B 79%, F 21%", "motion": "stretches B–F antisymmetrically"}]}, "ground_state": {"method": "r²SCAN", "program": "dft", "energy_above_hull_meV_per_atom": 5, "magnetic_order": "none"}, "notes_on_the_results": {"notes": ["The Born charges, as means over directions and each element's atoms, are 1.05 for Li, 2.28 for B and −0.83 for F. A line's dipole needn't follow from the mean Born charges, since their principal values run from −1.36 to −0.54 for F.", "The remaining notes are on the crystal's structure and ground state.", "The crystal lies 5 meV per atom above another structure of this formula, one from our own calculations in space group Cmcm."]}, "run_times": {"this_property": ["r²SCAN DFPT Γ-point phonons, permittivity and Born charges with their ground state (18 atoms, 75 k-points, further k-points of its own for the field's response): 33 s on 16 vCPUs (AMD EPYC)."]}}